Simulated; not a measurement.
{"material": "amorphous SiO₂/largely crystalline HfO₂ with an oxide layer of 50% Cs and 50% Nb", "family": "dipole layers between amorphous silica and largely crystalline hafnia", "design": {"dopant": "Cs", "codopant": "Nb", "share": 50}, "added_cations_1e14_per_cm2": {"Cs": 3.63, "Nb": 3.63}, "method": "Learned potentials made this structure. NEP89 quenched the two films, and PET-MAD relaxed them, and then, with every mass set to 25 u, melted the middle of the stack at 5000 K, held it at 3200 K for 4.5 ps, cooled it to 1400 K in 9 ps and then to 100 K, and relaxed it. r²SCAN at 500 eV (PAW, Γ point, dipole correction) then relaxed it for up to 12 steps, towards 0.12 eV/Å. Atoms tagged 0 stayed where the potentials put them, and those tagged 2 moved as one body. The undoped stacks' and crystalline oxides' values were calculated beforehand in the DFT code, with the same PAW files. A threshold shift is the vacuum step of a blank, which is the same stack with a layer of HfO₂, less this stack's.", "check_against_measurements": "This method missed its check: for six elements, differences between mean shifts were 0.32 V off, where 0.25 was allowed and predicting no change gives 0.44. That supports a large change's direction, and not its size. The other quantities are unchecked. No measured shift was compared for Cs. No measured shift was compared for Nb.", "limits": "There is no silicon channel, gate metal or fixed charge, and the layer was put at the interface by hand. The potentials have no explicit long-range electrostatics. PET-MAD's energies favour large dipoles more than r²SCAN's do, so it probably exaggerates differences between layers. The slab's free faces can set its gap. The melt's height is fixed by an assumed volume for each oxide, which the added thickness mostly repeats.", "note": "This is one small glass. Its step scatters from glass to glass by 0.6 to 1.2 V, depending on the layer, so only the mean of many is a prediction. A state's shares are as the DFT code divides it among the atoms, and another division would give other shares.", "zero_of_the_shifts": "The blank only adds HfO₂ to HfO₂, which should shift nothing, yet its vacuum step lies 0.26 ± 0.05 V from that of the stack with no layer, for an unknown cause. So the zero of these shifts is unsure by about that much, and those from the blank were mostly more negative than the measured ones.", "threshold_shift_of_all_cells_V": {"mean": -1.12, "standard_error": 0.103, "cells": 126, "mean_from_the_stack_with_no_layer": -0.86}, "r2SCAN": {"vacuum_step_hafnia_less_silica_eV": 0.167, "slab_gap_eV": 3.726, "highest_filled_state_shares": {"Si": 0.04, "O": 0.92, "Hf": 0.0, "Cs": 0.02, "Nb": 0.01}, "lowest_empty_state_shares": {"Si": 0.05, "O": 0.35, "Hf": 0.03, "Cs": 0.01, "Nb": 0.56}, "threshold_shift_V": -2.249, "largest_force_left_eV_per_angstrom": 0.073, "dopants": {"Cs": {"effective_coordination_number": 6.3, "oxygen_bond_angstrom": 3.161, "share_of_its_oxygens_on_Si": 0.6, "share_of_its_oxygens_on_Hf": 0.36}, "Nb": {"effective_coordination_number": 4.78, "oxygen_bond_angstrom": 1.914, "share_of_its_oxygens_on_Si": 0.37, "share_of_its_oxygens_on_Hf": 0.58}}, "Si_O_Si_bridges": 43, "oxygens_on_one_Si": 9, "O_O_bonds": 0}, "structure_from_the_learned_potentials": {"cell_angstrom": [10.5, 10.5, 30.0], "elements": "Si Si Si O O Si O Si O O O O O Si O Si O Si O O O Si O O Si O O O O O Si Si Si O Si Si O Si O O O O Si O Si O O O O O Si Si O O O Si Si O O O Si O O Si O O O O O O O O Hf O O O Hf O O O O O O O O O O O Hf Hf O O O O Hf O Hf Hf Hf Hf Hf O O O O Hf O Hf O Hf Hf O O O O Hf O O Hf O Hf Hf Hf O O Hf Hf O Hf Hf O O O O Hf O O O O O O O O O O O O Cs Cs O O O Cs O O O Nb Cs O Nb O Nb Nb O", "tags": "10000010011110101010001000001111110011000001101000111111111011110110100012221221221222211111122111212121121212221121112221122111221221211122122111111111111111111111", "positions_angstrom": [[4.76, 6.316, 11.858], [4.351, 6.326, 8.8], [2.448, 8.462, 7.952], [2.838, 4.144, 6.112], [7.627, 9.33, 5.254], [5.653, 1.527, 7.701], [5.136, 0.79, 9.018], [7.677, 0.293, 5.948], [6.146, 0.677, 6.382], [0.983, 5.632, 12.85], [7.916, 7.752, 12.45], [4.056, 6.218, 10.392], [5.152, 7.781, 12.318], [7.079, 5.138, 6.054], [8.974, 10.145, 11.996], [1.261, 4.443, 6.361], [0.762, 4.365, 10.615], [0.442, 7.311, 6.302], [4.337, 9.695, 10.881], [1.574, 8.473, 6.568], [0.241, 3.421, 5.56], [9.214, 2.897, 5.876], [8.997, 5.401, 12.02], [8.537, 1.519, 5.217], [8.112, 7.9, 5.884], [5.745, 7.101, 8.642], [7.882, 7.853, 7.505], [10.353, 6.924, 7.753], [8.97, 4.116, 9.438], [1.782, 2.314, 12.382], [0.005, 7.781, 9.238], [9.534, 10.453, 10.512], [7.756, 6.396, 11.579], [0.035, 6.785, 10.498], [7.291, 6.694, 8.494], [4.309, 4.074, 6.79], [6.44, 10.001, 12.457], [7.872, 9.335, 12.907], [3.362, 9.729, 8.3], [4.557, 2.524, 7.102], [8.149, 4.062, 5.492], [8.451, 0.153, 7.366], [8.473, 1.536, 8.234], [9.597, 9.076, 9.63], [3.848, 0.047, 9.62], [7.405, 5.312, 7.646], [1.482, 8.406, 9.221], [3.285, 7.091, 7.866], [7.002, 2.208, 8.304], [9.685, 7.836, 5.45], [4.928, 9.37, 12.365], [0.072, 5.549, 11.54], [7.899, 6.719, 9.981], [3.676, 5.752, 12.916], [0.322, 0.93, 10.577], [2.722, 2.429, 13.774], [1.723, 1.034, 11.382], [8.583, 1.018, 9.754], [1.798, 3.383, 14.786], [4.376, 4.826, 8.224], [2.282, 6.343, 13.577], [6.294, 5.644, 11.814], [4.205, 2.819, 13.518], [10.471, 4.206, 9.213], [0.984, 4.418, 7.981], [2.828, 1.168, 10.176], [1.808, 10.191, 12.211], [9.368, 2.627, 7.474], [8.061, 9.56, 14.488], [7.318, 6.586, 5.319], [1.026, 5.926, 5.724], [5.529, 4.662, 5.864], [1.25, 9.69, 20.715], [3.897, 6.383, 22.96], [6.384, 1.137, 24.719], [3.897, 9.883, 22.962], [6.659, 2.977, 20.55], [6.426, 6.384, 22.762], [1.179, 6.379, 22.783], [5.236, 4.619, 21.094], [6.383, 4.635, 24.717], [3.585, 1.129, 24.78], [5.373, 1.2, 21.118], [8.824, 8.131, 24.783], [1.139, 4.63, 24.74], [6.384, 8.14, 24.712], [9.153, 2.876, 22.968], [8.348, 0.947, 16.718], [6.966, 10.072, 20.575], [2.119, 9.98, 17.604], [5.267, 8.147, 21.038], [10.417, 4.617, 21.078], [2.243, 9.052, 15.878], [6.426, 9.89, 22.758], [2.436, 6.38, 24.363], [7.786, 8.143, 20.627], [1.306, 6.347, 20.668], [9.221, 4.682, 19.282], [10.271, 1.128, 23.263], [9.064, 1.427, 18.631], [7.677, 9.881, 24.347], [0.109, 4.592, 16.898], [1.18, 9.881, 22.782], [2.414, 4.637, 20.949], [5.302, 2.974, 19.034], [2.435, 2.879, 24.362], [5.211, 6.357, 19.152], [10.268, 4.628, 23.265], [7.81, 4.685, 20.786], [7.677, 6.381, 24.35], [2.436, 9.88, 24.363], [9.153, 9.879, 22.966], [3.734, 8.614, 17.991], [2.538, 8.022, 20.999], [6.428, 2.879, 22.76], [1.194, 2.916, 20.687], [10.457, 2.885, 19.097], [0.235, 0.406, 17.264], [7.676, 2.878, 24.349], [3.584, 8.13, 24.779], [5.015, 4.633, 23.244], [3.842, 4.458, 19.504], [6.693, 6.428, 20.556], [1.181, 2.875, 22.781], [3.899, 2.882, 22.964], [9.319, 8.037, 19.135], [4.337, 1.127, 19.205], [0.024, 6.306, 19.128], [5.014, 8.134, 23.241], [5.016, 1.133, 23.243], [2.91, 2.547, 19.8], [1.14, 8.132, 24.74], [8.823, 4.628, 24.781], [10.43, 8.083, 21.129], [10.269, 8.131, 23.265], [7.939, 1.401, 20.54], [0.382, 1.04, 21.063], [2.772, 6.317, 19.21], [1.14, 1.132, 24.74], [8.826, 1.127, 24.782], [3.061, 4.265, 17.556], [9.154, 6.38, 22.971], [3.583, 4.632, 24.778], [8.7, 10.011, 19.263], [8.018, 6.357, 18.867], [0.771, 8.976, 18.894], [2.476, 1.016, 14.553], [9.615, 2.592, 13.932], [5.588, 1.283, 15.552], [9.16, 8.487, 17.04], [2.113, 7.897, 13.331], [4.113, 9.746, 13.664], [6.001, 7.614, 16.316], [7.953, 3.144, 18.692], [0.158, 10.074, 14.595], [2.262, 6.05, 15.169], [3.924, 7.819, 19.606], [6.074, 2.641, 11.304], [2.89, 10.291, 19.778], [2.082, 9.697, 14.122], [5.83, 10.235, 18.999], [1.775, 4.556, 16.274], [9.422, 10.018, 16.048], [3.424, 0.938, 17.448]]}, "structure_after_r2SCAN": {"cell_angstrom": [10.5, 10.5, 30.0], "elements": "Si Si Si O O Si O Si O O O O O Si O Si O Si O O O Si O O Si O O O O O Si Si Si O Si Si O Si O O O O Si O Si O O O O O Si Si O O O Si Si O O O Si O O Si O O O O O O O O Hf O O O Hf O O O O O O O O O O O Hf Hf O O O O Hf O Hf Hf Hf Hf Hf O O O O Hf O Hf O Hf Hf O O O O Hf O O Hf O Hf Hf Hf O O Hf Hf O Hf Hf O O O O Hf O O O O O O O O O O O O Cs Cs O O O Cs O O O Nb Cs O Nb O Nb Nb O", "tags": "10000010011110101010001000001111110011000001101000111111111011110110100012221221221222211111122111212121121212221121112221122111221221211122122111111111111111111111", "positions_angstrom": [[4.864, 6.178, 11.836], [4.351, 6.326, 8.8], [2.448, 8.462, 7.952], [2.838, 4.144, 6.112], [7.627, 9.33, 5.254], [5.653, 1.527, 7.701], [5.223, 0.715, 8.992], [7.677, 0.293, 5.948], [6.146, 0.677, 6.382], [1.095, 5.473, 12.826], [8.079, 7.622, 12.376], [4.101, 6.194, 10.394], [5.276, 7.621, 12.366], [7.079, 5.138, 6.054], [9.128, 10.079, 11.946], [1.261, 4.443, 6.361], [0.814, 4.259, 10.587], [0.442, 7.311, 6.302], [4.528, 9.456, 10.732], [1.574, 8.473, 6.568], [0.241, 3.421, 5.56], [9.214, 2.897, 5.876], [9.086, 5.274, 11.988], [8.537, 1.519, 5.217], [8.112, 7.9, 5.884], [5.745, 7.101, 8.642], [7.882, 7.853, 7.505], [10.353, 6.924, 7.753], [8.986, 4.035, 9.456], [1.814, 2.122, 12.325], [0.034, 7.717, 9.252], [9.615, 10.394, 10.439], [7.862, 6.272, 11.524], [0.11, 6.688, 10.486], [7.291, 6.694, 8.494], [4.309, 4.074, 6.79], [6.62, 9.833, 12.329], [8.054, 9.2, 12.826], [3.362, 9.729, 8.3], [4.557, 2.524, 7.102], [8.149, 4.062, 5.492], [8.451, 0.153, 7.366], [8.473, 1.536, 8.234], [9.595, 8.998, 9.588], [3.964, -0.05, 9.614], [7.405, 5.312, 7.646], [1.495, 8.375, 9.224], [3.285, 7.091, 7.866], [7.002, 2.208, 8.304], [9.685, 7.836, 5.45], [5.108, 9.215, 12.237], [0.163, 5.443, 11.534], [7.972, 6.653, 9.938], [3.848, 5.471, 12.874], [0.45, 0.805, 10.389], [2.833, 2.157, 13.664], [1.796, 0.876, 11.294], [8.641, 0.99, 9.739], [2.053, 3.237, 14.656], [4.376, 4.826, 8.224], [2.455, 6.131, 13.494], [6.402, 5.518, 11.737], [4.334, 2.435, 13.351], [10.484, 4.143, 9.214], [0.984, 4.418, 7.981], [3.002, 1.084, 10.211], [1.889, 9.967, 12.003], [9.368, 2.627, 7.474], [8.241, 9.358, 14.403], [7.318, 6.586, 5.319], [1.026, 5.926, 5.724], [5.529, 4.662, 5.864], [1.809, 9.134, 20.387], [4.475, 5.822, 22.618], [6.962, 0.575, 24.377], [4.475, 9.321, 22.62], [7.233, 2.444, 20.202], [7.004, 5.822, 22.42], [1.757, 5.818, 22.442], [5.799, 4.068, 20.734], [6.961, 4.073, 24.375], [4.163, 0.568, 24.438], [5.934, 0.64, 20.767], [9.402, 7.57, 24.441], [1.717, 4.068, 24.398], [6.962, 7.578, 24.37], [9.731, 2.315, 22.626], [8.765, 0.469, 16.603], [7.506, 9.479, 20.262], [2.644, 9.456, 17.308], [5.838, 7.613, 20.701], [11.001, 4.075, 20.728], [2.613, 8.643, 15.541], [7.004, 9.329, 22.416], [3.014, 5.819, 24.021], [8.355, 7.56, 20.33], [1.892, 5.799, 20.342], [9.816, 4.145, 18.912], [10.849, 0.566, 22.921], [9.642, 0.88, 18.448], [8.255, 9.32, 24.005], [0.285, 4.14, 16.741], [1.758, 9.32, 22.44], [2.993, 4.079, 20.614], [5.855, 2.424, 18.659], [3.013, 2.317, 24.021], [5.784, 5.858, 18.799], [10.846, 4.066, 22.923], [8.376, 4.14, 20.452], [8.255, 5.819, 24.008], [3.014, 9.319, 24.022], [9.731, 9.318, 22.624], [4.198, 8.031, 17.6], [3.116, 7.482, 20.662], [7.006, 2.318, 22.418], [1.77, 2.37, 20.356], [11.057, 2.353, 18.76], [0.682, -0.121, 17.001], [8.254, 2.316, 24.007], [4.162, 7.569, 24.437], [5.593, 4.071, 22.902], [4.394, 3.905, 19.179], [7.257, 5.858, 20.222], [1.759, 2.313, 22.439], [4.477, 2.32, 22.622], [9.863, 7.477, 18.836], [4.91, 0.56, 18.895], [0.632, 5.783, 18.782], [5.592, 7.573, 22.899], [5.594, 0.571, 22.901], [3.494, 1.98, 19.495], [1.718, 7.57, 24.398], [9.401, 4.066, 24.439], [11.011, 7.523, 20.793], [10.847, 7.569, 22.923], [8.482, 0.837, 20.256], [0.923, 0.485, 20.681], [3.369, 5.787, 18.908], [1.718, 0.571, 24.398], [9.404, 0.566, 24.44], [3.334, 3.79, 17.295], [9.732, 5.818, 22.629], [4.161, 4.07, 24.436], [9.247, 9.435, 18.999], [8.588, 5.805, 18.534], [1.308, 8.448, 18.567], [2.439, 0.78, 14.439], [9.798, 2.408, 14.269], [5.989, 1.094, 15.318], [9.586, 7.925, 16.753], [2.416, 7.651, 13.048], [4.258, 9.754, 13.446], [6.615, 7.093, 16.089], [8.524, 2.594, 18.421], [0.365, 9.546, 14.336], [2.396, 5.872, 15.093], [4.49, 7.327, 19.261], [6.318, 2.487, 11.353], [3.471, 9.71, 19.452], [2.288, 9.438, 13.89], [6.341, 9.58, 18.692], [1.998, 4.324, 16.174], [9.792, 9.54, 15.89], [3.98, 0.382, 17.135]]}, "run_times": ["melt and quench of 2 cells with the learned potential PET-MAD, 64 runs (164 atoms): 2,175 to 7,073 s each on 4 vCPUs (AMD EPYC, Intel Xeon).", "r²SCAN relaxation, 127 runs (164 atoms): 113 to 1,420 s each on 16 vCPUs (AMD EPYC, Intel Xeon).", "HSE06 single point, 4 runs (164 atoms): 481 to 994 s each on 16 vCPUs (AMD EPYC, Intel Xeon)."]}